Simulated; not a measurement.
{"formula": "NbNiCuZn", "space_group": "P4mm", "property": "relaxed structure and formation energy", "method": {"name": "r²SCAN", "program": "dft", "known_error": "On alloys and other crystals with few anions or none in our tests, it missed measured formation enthalpies by 0.05 eV per atom and volumes by 1.5% on average. Its competing phases and elements may have used any of our builds. Put on one zero, their energies agreed within 0.13 meV per atom in nine of ten, but about one magnetic run in fifty ended in another state."}, "notes": ["A learned potential took the relaxation's first steps, and DFT finished it. No distortion of lower symmetry was looked for, except any that an order of spins or orbitals brings, so the crystal may be unstable against one.", "The hull is built from a list of measured and predicted phases of these elements, in the same method. Most of those were relaxed by a learned potential and then loosely by DFT, which in a few left the potential's cell as it was.", "In our tests the cohesive energies of 22 transition metals missed by 0.4 eV per atom on average, and a compound carries its elements' errors in proportion.", "The states at the Fermi level are averaged over about 0.1 eV.", "The formation energy is relative to bcc Nb, ferromagnetic fcc Ni, fcc Cu and hcp Zn.", "Our list of phases has no other structure of this formula, so none was compared."], "structure": {"cell": {"a": 2.748, "c": 7.006}, "sites": [["Nb", "1a", 0, 0, 0], ["Ni", "1b", 0.5, 0.5, 0.2616], ["Cu", "1b", 0.5, 0.5, 0.7158], ["Zn", "1a", 0, 0, 0.482]], "relaxed_in": "r²SCAN", "before_relaxation": {"source": "a calculated one from the Alexandria database", "space_group": "P4mm", "cell": {"a": 2.755, "c": 7.227}, "sites": [["Nb", "1a", 0, 0, 0], ["Ni", "1b", 0.5, 0.5, 0.259], ["Cu", "1b", 0.5, 0.5, 0.7208], ["Zn", "1a", 0, 0, 0.483]]}}, "values": {"formation_energy_eV_per_atom": -0.118, "energy_above_hull_meV_per_atom": 67, "cohesive_energy_eV_per_atom": 4.23, "band_gap_eV": 0.0, "states_at_fermi_level_per_eV_per_atom": 0.63, "unenhanced_sommerfeld_coefficient_mJ_per_K2_per_mol_of_atoms": 1.49, "density_g_per_cm3": 8.81, "volume_Å3_per_atom": 13.22, "magnetic_order": "none", "dimensions_of_bonding": 3, "is_polar": true, "nearest_neighbours_Å": {"Ni–Zn": 2.48, "Cu–Zn": 2.54, "Nb–Ni": 2.67}, "neighbours": {"Nb": "4 Ni at 2.67 Å, 4 Nb at 2.75 Å and 4 Cu at 2.78 Å [cuboctahedron]", "Ni": "4 Zn at 2.48 Å, 4 Nb at 2.67 Å and 4 Ni at 2.75 Å [cuboctahedron]", "Cu": "4 Zn at 2.54 Å, 4 Cu at 2.75 Å and 4 Nb at 2.78 Å", "Zn": "4 Ni at 2.48 Å, 4 Cu at 2.54 Å and 4 Zn at 2.75 Å [cuboctahedron]"}, "shortest_distances_of_other_pairs_Å": {"Ni–Cu": 3.18, "Nb–Zn": 3.38}, "lowest_mixture_of_other_formulas": [{"formula": "Cu3Zn", "space_group": "Pm-3m", "share_of_atoms": 0.333, "formation_energy_eV_per_atom": -0.076, "structure_is_by_analogy": true}, {"formula": "NbZn2", "space_group": "P6_3/mmc", "share_of_atoms": 0.25, "formation_energy_eV_per_atom": -0.232, "structure_is_from": "the Materials Project"}, {"formula": "Nb7Ni6", "space_group": "R-3m", "share_of_atoms": 0.217, "formation_energy_eV_per_atom": -0.21, "structure_is_from": "the Materials Project"}, {"formula": "NbNi3", "space_group": "Pmmn", "share_of_atoms": 0.2, "formation_energy_eV_per_atom": -0.281, "structure_is_from": "the Materials Project"}], "energy_above_that_mixture_meV_per_atom": 67}, "notes_on_the_results": {"notes": ["No lower state came from starting with parallel or opposed spins."]}, "run_times": {"relaxation_and_ground_state": ["The learned potential PET-OMat, first guess at the structure, which DFT may not use (4 atoms): 11 s on 4 vCPUs (AMD EPYC).", "r²SCAN single point, 11 runs: from 10 s (4 atoms, 588 k-points, light settings) to 39 s (8 atoms, 400 k-points, spin-polarised, light settings) on 4 vCPUs (Intel Xeon), summing to 3.6 min.", "r²SCAN relaxation (4 atoms, 726 k-points, 7 steps): 19 s on 4 vCPUs (Intel Xeon).", "r²SCAN relaxation (4 atoms, 3,888 k-points, 6 steps): 25 s on 16 vCPUs (Intel Xeon).", "r²SCAN single point with band energies (4 atoms, 784 k-points, bands at 355 k-points): 23 s on 4 vCPUs (Intel Xeon).", "Together these used 24 vCPU-minutes."]}}